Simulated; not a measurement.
{"formula": "CaFe4Al8", "space_group": "I4/mmm", "property": "magnetic moments under pressure", "method": {"name": "r²SCAN, from cells of slightly less and more volume with the shape and atoms relaxed, at 0 K", "program": "dft", "known_error": "In our tests of r²SCAN on three strongly magnetic metals, the net moment's fall with pressure was within 12% of the measured one in two of them, but three times too small in YFe₂, and in 29 crystals whose d ln m/d ln V was 1 or more, another meta-GGA found no magnetic order in half, and typically differed by a factor of two in the rest."}, "notes": ["The remaining notes are on the crystal's structure and ground state.", "r²SCAN can give a metal moments that are too large, or that the real one lacks, and can choose the wrong order."], "values": {"log_moment_slope_with_log_volume": 1.68, "hydrostatic_bulk_modulus_GPa": 100}, "structure": {"cell": {"a": 8.757, "c": 5.032}, "sites": [["Ca", "2a", 0, 0, 0], ["Fe", "8f", 0.25, 0.25, 0.25], ["Al", "8i", 0.3392, 0, 0], ["Al", "8j", 0.2735, 0.5, 0]], "relaxed_in": "r²SCAN", "starting_structure": "a calculated one from the Materials Project"}, "ground_state": {"method": "r²SCAN", "program": "dft", "energy_above_hull_meV_per_atom": 0, "magnetic_order": "ferromagnetic"}, "notes_on_the_results": {"notes": ["With 2% less and more volume (steps of 0.02 in ln V), and the shape and atoms relaxed, in the same magnetic order, the pressure changes by +2.11 and −1.90 GPa, which is a bulk modulus of 100 GPa. Each 1% of volume changes a by 0.34% and c by 0.32%.", "The integral of the spin density's size, which is 0.78 μB per atom, changes by −3.33% when squeezed and by +3.37% when stretched, so d ln m/d ln V is 1.68. The net moment changes by −0.265 and +0.267 μB per formula unit."]}, "run_times": {"this_property": ["r²SCAN relaxation in a fixed cell, 5 runs (13 atoms, 500 k-points, spin-polarised): from 15 s (2 steps) to 21 s (3 steps) on 16 vCPUs (AMD EPYC), summing to 94 s."]}}